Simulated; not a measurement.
{"formula": "Cd2PtBr8", "space_group": "C2/m", "property": "relaxed structure and formation energy", "method": {"name": "r²SCAN+rVV10", "program": "dft", "known_error": "On crystals of molecules or chains in our tests, it missed measured formation enthalpies by 0.07 eV per atom and volumes by 3% on average. Its competing phases and elements may have used any of our builds. Put on one zero, their energies agreed within 0.13 meV per atom in nine of ten, but about one magnetic run in fifty ended in another state."}, "notes": ["A learned potential took the relaxation's first steps, and DFT finished it. No distortion of lower symmetry was looked for, except any that an order of spins or orbitals brings, so the crystal may be unstable against one.", "The values with spin–orbit coupling rest on a further run, with no atom moved. All the others leave it out.", "The hull is built from a list of measured and predicted phases of these elements, in the same method. Most of those were relaxed by a learned potential and then loosely by DFT, which in a few left the potential's cell as it was.", "In our tests the cohesive energies of 22 transition metals missed by 0.4 eV per atom on average, and a compound carries its elements' errors in proportion.", "A label such as Br1 counts that element's sites, in the structure's order.", "The formation energy is relative to hcp Cd, fcc Pt and solid Br₂.", "Our list of phases has no other structure of this formula, so none was compared.", "In our tests on compounds of Rh, Ir, Pd, Pt or Au with oxygen or a halogen, the gap in r²SCAN+rVV10 was typically 30 to 50% narrower than HSE06's, which may itself be too wide.", "With spin–orbit coupling a gap in r²SCAN+rVV10 is usually too narrow, so it needn't be nearer the real one than the gap without."], "values": {"formation_energy_eV_per_atom": -0.651, "energy_above_hull_meV_per_atom": 65, "cohesive_energy_eV_per_atom": 2.53, "band_gap_eV": 1.73, "gap_is_direct": false, "least_direct_gap_eV": 1.8, "density_g_per_cm3": 5.28, "volume_Å3_per_atom": 30.26, "magnetic_order": "none", "formation_energy_with_spin_orbit_eV_per_atom": -0.647, "band_gap_with_spin_orbit_eV": 1.59, "least_direct_gap_with_spin_orbit_eV": 1.67, "dimensions_of_bonding": 1, "is_polar": false, "nearest_neighbours_Å": {"Pt–Br": 2.49, "Cd–Br": 2.54}, "neighbours": {"Cd": "4 Br (1 at 2.54, 1 at 2.63 and 2 at 2.71 Å) [CdBr₄, with angles of 79, 105, 108 and 127°]", "Pt": "6 Br at 2.49 Å [PtBr₆ octahedron]", "Br1": "1 Pt at 2.49 Å and 1 Cd at 2.63 Å (Pt–Br–Cd 109°)", "Br2": "1 Cd at 2.54 Å", "Br3": "1 Pt at 2.49 Å and 1 Cd at 2.71 Å (Pt–Br–Cd 95°)"}, "shortest_distances_of_other_pairs_Å": {"Cd–Pt": 3.83}, "lowest_mixture_of_other_formulas": [{"formula": "CdBr2", "space_group": "P6_3mc", "share_of_atoms": 0.545, "formation_energy_eV_per_atom": -1.048, "structure_is_from": "the Materials Project"}, {"formula": "PtBr4", "space_group": "Pbca", "share_of_atoms": 0.455, "formation_energy_eV_per_atom": -0.318, "structure_is_by_analogy": true}], "energy_above_that_mixture_meV_per_atom": 65}, "structure": {"cell": {"a": 13.954, "b": 7.064, "c": 6.764, "beta": 93.12}, "sites": [["Cd", "4i", 0.1537, 0, 0.4866], ["Pt", "2a", 0, 0, 0], ["Br", "4i", 0.1646, 0, 0.8762], ["Br", "4i", 0.3272, 0, 0.3889], ["Br", "8j", 0.054, 0.2454, 0.2449]], "relaxed_in": "r²SCAN+rVV10", "before_relaxation": {"source": "a calculated one from the Alexandria database", "space_group": "C2/m", "cell": {"a": 14.952, "b": 7.486, "c": 6.866, "beta": 93.14}, "sites": [["Cd", "4i", 0.1567, 0, 0.4635], ["Pt", "2a", 0, 0, 0], ["Br", "4i", 0.1505, 0, 0.8544], ["Br", "4i", 0.3258, 0, 0.422], ["Br", "8j", 0.0587, 0.2352, 0.2365]]}}, "notes_on_the_results": {"notes": ["Through its 4 Br, Cd shares an edge with 1 Pt, and a corner with 1 Pt. Through its 6 Br, Pt shares edges with 2 Cd, and corners with 2 Cd.", "The strongest bonds, judged by their lengths, form chains, and the shortest contact between those is Br–Br at 3.42 Å.", "No moments survive from a start with parallel spins.", "The band gap is indirect, from Γ to the zone-boundary point k = (1, 0, 0). The least direct gap lies at a point near k = (0.56, 0.04, −0.17). Here k is in the reciprocal axes of the conventional cell."]}, "run_times": {"relaxation_and_ground_state": ["The learned potential PET-MAD, first guess at the structure, which DFT may not use (11 atoms): 13 s on 4 vCPUs (Intel Xeon).", "r²SCAN+rVV10 single point, 2 runs (11 atoms): 10 s (24 k-points) and 19 s (36 k-points, spin-polarised) on 4 vCPUs (Intel Xeon).", "r²SCAN+rVV10 relaxation, 2 runs (11 atoms): 11 s (36 k-points, 8 steps) and 12 s (135 k-points, 2 steps) on 16 vCPUs (Intel Xeon).", "r²SCAN+rVV10 single point with band energies, 3 runs (11 atoms, 36 k-points): from 8 s (bands at 59 k-points) to 13 s (bands at 79 k-points) on 16 vCPUs (Intel Xeon), summing to 29 s.", "r²SCAN+rVV10+SOC single point with band energies, 2 runs (11 atoms, 24 k-points): 13 s (bands at 14 k-points) and 21 s (with a search for the band edges over many further k-points) on 16 vCPUs (Intel Xeon).", "Together these used 26 vCPU-minutes."]}}